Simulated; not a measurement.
{"material": "amorphous SiO₂/largely crystalline HfO₂ with an oxide layer of Ga, at 10.9×10¹⁴ cations/cm²", "family": "thinner and thicker dipole layers between amorphous silica and largely crystalline hafnia", "design": {"dopant": "Ga", "codopant": null, "share": 50, "cations": 12}, "added_cations_1e14_per_cm2": {"Ga": 10.88}, "method": "Learned potentials made this structure. NEP89 quenched the two films, and PET-MAD relaxed them, and then, with every mass set to 25 u, melted the middle of the stack at 5000 K, held it at 3200 K for 4.5 ps, cooled it to 1400 K in 9 ps and then to 100 K, and relaxed it. r²SCAN at 500 eV (PAW, Γ point, dipole correction) then relaxed it for up to 12 steps, towards 0.12 eV/Å. Atoms tagged 0 stayed where the potentials put them, and those tagged 2 moved as one body. The undoped stacks' and crystalline oxides' values were calculated beforehand in the DFT code, with the same PAW files. A threshold shift is the vacuum step of a blank, which is the same stack with a layer of HfO₂, less this stack's. The blank's layer has as many cations as this one. What HSE06 adds to the blank is taken from a blank with eight. No cell was tested for whether bonds still join the silica to the hafnia.", "check_against_measurements": "At this dose the method failed its check. With La, Al and Y, mean shifts from the blank were 0.37 V off, where predicting no shift gives 0.29, though the three came out in the measured order. From the stack with no layer, which wasn't the check's zero, they were 0.20 V off. The measured values were interpolated or scaled from other doses, and the other elements and quantities are unchecked at this one. No measured shift was compared for Ga.", "limits": "There is no silicon channel, gate metal or fixed charge, and the layer was put at the interface by hand. The potentials have no explicit long-range electrostatics. PET-MAD's energies favour large dipoles more than r²SCAN's do, so it probably exaggerates differences between layers. The slab's free faces can set its gap. The melt's height is fixed by an assumed volume for each oxide, which the added thickness mostly repeats.", "note": "This is one small glass. Its step scatters from glass to glass by 0.6 to 1.2 V, depending on the layer, so only the mean of many is a prediction. A state's shares are as the DFT code divides it among the atoms, and another division would give other shares.", "zero_of_the_shifts": "The blank only adds HfO₂ to HfO₂, which should shift nothing, yet its vacuum step lies 0.41 ± 0.05 V from that of the stack with no layer, for an unknown cause. So the zero of these shifts is unsure by about that much, and those from the blank were mostly more negative than the measured ones.", "threshold_shift_of_all_cells_V": {"mean": 0.132, "standard_error": 0.076, "cells": 128, "mean_from_the_stack_with_no_layer": 0.542}, "r2SCAN": {"vacuum_step_hafnia_less_silica_eV": -2.914, "slab_gap_eV": 3.159, "highest_filled_state_shares": {"O": 0.94, "Si": 0.0, "Hf": 0.01, "Ga": 0.05}, "lowest_empty_state_shares": {"O": 0.39, "Si": 0.0, "Hf": 0.61, "Ga": 0.0}, "threshold_shift_V": 1.121, "largest_force_left_eV_per_angstrom": 0.107, "dopants": {"Ga": {"effective_coordination_number": 3.93, "oxygen_bond_angstrom": 1.855, "share_of_its_oxygens_on_Si": 0.2, "share_of_its_oxygens_on_Hf": 0.6}}, "Si_O_Si_bridges": 45, "oxygens_on_one_Si": 6, "O_O_bonds": 0}, "structure_from_the_learned_potentials": {"cell_angstrom": [10.5, 10.5, 30.0], "elements": "O O O O O O Si Si Si O O O Si O Si Si Si Si O O O O O Si O O O Si O O Si O O O Si O O O Si O O Si O O O O O Si Si O Si O O O O O Si O O Si O Si O Si Si Si O O Si O O O O Hf Hf O Hf Hf O O Hf O O O Hf O O O O O O O Hf O Hf O O O O O Hf Hf O O O Hf Hf Hf O Hf O Hf O O O Hf O Hf O O O O O Hf O O O O O Hf O O Hf O Hf O O O Hf O O Hf Hf O Ga O Ga O O O Ga O Ga O O O Ga O Ga O Ga Ga O O Ga O Ga O O O O Ga O Ga", "tags": "110011000000110100011000011101011011011011000001000010111000010101010111122221121222212121222121212221222112111121121212212111122212111111112212111111111111111111111111111111", "positions_angstrom": [[1.06, 5.774, 12.031], [3.209, 4.641, 10.393], [2.245, 6.961, 6.161], [9.739, 0.756, 5.374], [10.43, 1.406, 10.693], [7.308, 10.026, 10.009], [4.377, 3.445, 6.942], [8.325, 4.834, 6.723], [2.793, 5.748, 7.089], [3.972, 4.904, 6.31], [1.731, 2.239, 9.012], [9.006, 8.667, 5.702], [5.017, 0.01, 12.396], [2.05, 9.669, 14.838], [6.05, 4.673, 8.95], [7.666, 0.046, 11.504], [5.438, 9.182, 6.779], [8.047, 7.608, 6.499], [8.058, 1.578, 7.145], [2.287, 2.476, 11.469], [3.307, 7.011, 11.155], [2.16, 9.079, 7.912], [0.265, 2.458, 6.951], [9.608, 6.411, 8.734], [4.755, 3.789, 8.503], [6.995, 3.935, 10.08], [1.513, 8.209, 12.648], [0.112, 10.427, 11.294], [3.973, 8.956, 6.103], [9.215, 4.672, 12.567], [6.451, 1.424, 7.023], [7.458, 1.668, 11.442], [3.692, 4.025, 13.005], [10.213, 9.863, 7.581], [10.215, 5.124, 11.402], [0.234, 3.911, 10.463], [1.187, 9.284, 5.504], [5.431, 5.975, 9.714], [3.539, 3.497, 11.489], [9.506, 5.06, 7.835], [9.482, 6.116, 10.319], [2.243, 6.796, 12.408], [5.422, 9.258, 8.422], [1.712, 4.614, 7.561], [3.032, 2.526, 6.829], [6.487, 8.022, 6.372], [5.645, 2.652, 6.311], [3.805, 6.08, 9.918], [9.346, 2.083, 6.285], [3.34, 6.514, 8.402], [2.411, 8.58, 6.376], [6.914, 4.845, 7.57], [6.532, 9.897, 12.486], [8.411, 7.38, 8.108], [0.548, 9.447, 10.068], [9.149, 10.05, 11.906], [1.04, 2.531, 10.439], [0.404, 7.352, 8.505], [8.251, 6.157, 5.786], [1.647, 2.975, 7.583], [6.047, 0.08, 6.219], [2.17, 9.561, 13.229], [5.942, 1.275, 8.556], [6.588, 3.041, 11.385], [10.173, 9.781, 5.96], [5.828, 10.423, 9.464], [8.738, 3.546, 5.801], [4.842, 0.15, 10.749], [0.667, 8.96, 8.525], [6.664, 3.639, 12.914], [1.227, 0.121, 12.456], [4.974, 2.784, 11.147], [9.217, 10.078, 16.914], [2.096, 4.44, 23.093], [9.094, 4.433, 23.099], [0.345, 0.298, 22.802], [0.35, 7.023, 24.195], [7.336, 8.592, 20.483], [3.61, 1.096, 19.562], [7.348, 5.549, 22.815], [7.846, 8.926, 15.832], [7.348, 0.3, 22.808], [5.599, 5.879, 24.626], [0.329, 3.02, 22.611], [3.846, 1.77, 24.194], [4.208, 9.202, 18.81], [2.095, 0.63, 24.612], [5.838, 5.676, 17.183], [5.593, 3.068, 24.579], [2.1, 9.164, 20.701], [2.105, 8.323, 24.558], [3.864, 8.272, 22.606], [0.341, 1.771, 24.194], [0.382, 4.135, 18.82], [3.855, 7.025, 24.194], [7.778, 4.032, 18.716], [9.1, 8.32, 24.572], [9.158, 4.316, 20.959], [2.101, 5.883, 24.618], [2.088, 3.07, 24.561], [5.6, 9.685, 23.09], [0.133, 8.141, 20.498], [9.096, 0.625, 24.619], [3.849, 0.3, 22.8], [5.605, 8.321, 24.569], [7.305, 3.142, 20.476], [5.514, 0.354, 18.63], [5.599, 4.434, 23.102], [3.84, 7.896, 16.313], [3.993, 2.969, 20.352], [4.467, 0.352, 16.744], [5.154, 7.344, 17.808], [5.591, 0.625, 24.617], [2.122, 3.817, 20.897], [0.671, 6.451, 19.605], [7.344, 1.771, 24.201], [5.859, 1.899, 19.936], [9.096, 9.684, 23.092], [6.917, 10.403, 15.057], [9.103, 5.878, 24.623], [3.854, 3.021, 22.613], [8.757, 7.108, 20.221], [3.852, 5.547, 22.81], [9.321, 0.438, 18.773], [4.911, 2.877, 15.563], [3.492, 3.721, 18.566], [6.532, 8.668, 17.338], [9.087, 3.068, 24.577], [7.342, 3.018, 22.616], [2.098, 9.689, 23.086], [8.891, 1.874, 20.238], [0.346, 5.546, 22.809], [4.06, 8.157, 20.482], [2.982, 5.07, 16.58], [0.262, 2.901, 20.435], [0.729, 1.114, 19.603], [9.157, 9.53, 21.026], [5.871, 7.311, 19.833], [2.118, 5.367, 18.466], [3.44, 6.657, 19.213], [0.344, 8.27, 22.609], [7.352, 7.025, 24.201], [9.29, 5.467, 19.165], [7.354, 8.269, 22.611], [5.081, 3.157, 13.726], [7.45, 7.124, 15.081], [7.859, 2.917, 17.148], [9.705, 2.196, 14.591], [9.936, 8.067, 15.587], [1.914, 2.319, 16.472], [3.199, 9.661, 16.232], [5.55, 9.538, 21.028], [2.734, 6.589, 15.585], [10.407, 9.125, 18.828], [7.726, 3.986, 15.624], [7.418, 10.184, 19.216], [2.18, 10.491, 19.218], [10.4, 4.628, 15.366], [10.214, 6.3, 16.015], [5.554, 4.193, 20.984], [7.304, 5.711, 16.151], [5.701, 1.108, 15.562], [6.586, 1.6, 17.302], [2.925, 6.469, 13.836], [0.219, 2.643, 16.012], [4.995, 1.251, 13.511], [9.069, 3.821, 14.146], [3.764, 9.602, 12.867], [9.51, 2.142, 17.477], [1.305, 6.816, 16.928], [1.859, 9.861, 17.49], [0.306, 8.996, 16.926], [8.865, 6.098, 17.326], [3.425, 3.274, 16.622]]}, "structure_after_r2SCAN": {"cell_angstrom": [10.5, 10.5, 30.0], "elements": "O O O O O O Si Si Si O O O Si O Si Si Si Si O O O O O Si O O O Si O O Si O O O Si O O O Si O O Si O O O O O Si Si O Si O O O O O Si O O Si O Si O Si Si Si O O Si O O O O Hf Hf O Hf Hf O O Hf O O O Hf O O O O O O O Hf O Hf O O O O O Hf Hf O O O Hf Hf Hf O Hf O Hf O O O Hf O Hf O O O O O Hf O O O O O Hf O O Hf O Hf O O O Hf O O Hf Hf O Ga O Ga O O O Ga O Ga O O O Ga O Ga O Ga Ga O O Ga O Ga O O O O Ga O Ga", "tags": "110011000000110100011000011101011011011011000001000010111000010101010111122221121222212121222121212221222112111121121212212111122212111111112212111111111111111111111111111111", "positions_angstrom": [[1.152, 5.85, 11.926], [3.281, 4.717, 10.486], [2.245, 6.961, 6.161], [9.739, 0.756, 5.374], [10.437, 1.451, 10.731], [7.342, 10.009, 9.962], [4.377, 3.445, 6.942], [8.325, 4.834, 6.723], [2.793, 5.748, 7.089], [3.972, 4.904, 6.31], [1.731, 2.239, 9.012], [9.006, 8.667, 5.702], [5.09, -0.014, 12.349], [2.194, 9.664, 14.864], [6.05, 4.673, 8.95], [7.691, -0.007, 11.467], [5.438, 9.182, 6.779], [8.047, 7.608, 6.499], [8.058, 1.578, 7.145], [2.289, 2.522, 11.469], [3.338, 7.169, 11.014], [2.16, 9.079, 7.912], [0.265, 2.458, 6.951], [9.608, 6.411, 8.734], [4.755, 3.789, 8.503], [7.024, 3.888, 10.01], [1.572, 8.22, 12.684], [0.13, 10.456, 11.288], [3.973, 8.956, 6.103], [9.353, 4.722, 12.526], [6.451, 1.424, 7.023], [7.436, 1.61, 11.424], [3.724, 3.921, 13.071], [10.213, 9.863, 7.581], [10.303, 5.183, 11.331], [0.296, 3.966, 10.392], [1.187, 9.284, 5.504], [5.474, 5.988, 9.71], [3.566, 3.506, 11.518], [9.506, 5.06, 7.835], [9.48, 6.152, 10.316], [2.342, 6.865, 12.28], [5.422, 9.258, 8.422], [1.712, 4.614, 7.561], [3.032, 2.526, 6.829], [6.487, 8.022, 6.372], [5.645, 2.652, 6.311], [3.854, 6.122, 9.891], [9.346, 2.083, 6.285], [3.34, 6.514, 8.402], [2.411, 8.58, 6.376], [6.914, 4.845, 7.57], [6.556, 9.777, 12.409], [8.411, 7.38, 8.108], [0.575, 9.48, 10.068], [9.177, 10.036, 11.9], [1.055, 2.559, 10.429], [0.404, 7.352, 8.505], [8.251, 6.157, 5.786], [1.647, 2.975, 7.583], [6.047, 0.08, 6.219], [2.21, 9.588, 13.216], [5.942, 1.275, 8.556], [6.614, 3.011, 11.308], [10.173, 9.781, 5.96], [5.855, 10.418, 9.439], [8.738, 3.546, 5.801], [4.869, 0.145, 10.728], [0.667, 8.96, 8.525], [6.74, 3.706, 12.766], [1.244, 0.126, 12.467], [4.982, 2.78, 11.125], [9.732, 10.197, 16.512], [2.564, 4.473, 22.76], [9.561, 4.467, 22.766], [0.812, 0.331, 22.469], [0.818, 7.056, 23.862], [7.809, 8.615, 20.14], [4.082, 1.131, 19.296], [7.815, 5.582, 22.482], [8.364, 8.945, 15.464], [7.815, 0.333, 22.475], [6.067, 5.913, 24.293], [0.797, 3.053, 22.278], [4.314, 1.803, 23.861], [4.762, 9.218, 18.466], [2.562, 0.663, 24.278], [6.298, 5.688, 16.772], [6.061, 3.101, 24.246], [2.572, 9.236, 20.395], [2.572, 8.356, 24.225], [4.331, 8.305, 22.273], [0.809, 1.805, 23.86], [0.848, 4.185, 18.498], [4.322, 7.058, 23.861], [8.225, 4.103, 18.42], [9.568, 8.354, 24.238], [9.624, 4.367, 20.635], [2.568, 5.916, 24.284], [2.556, 3.103, 24.228], [6.068, 9.718, 22.757], [0.598, 8.223, 20.123], [9.564, 0.658, 24.286], [4.317, 0.333, 22.467], [6.072, 8.355, 24.236], [7.778, 3.195, 20.151], [5.987, 0.415, 18.361], [6.067, 4.467, 22.769], [4.325, 7.911, 15.991], [4.471, 3.012, 20.074], [4.964, 0.339, 16.457], [5.681, 7.345, 17.474], [6.059, 0.658, 24.284], [2.574, 3.862, 20.604], [1.135, 6.502, 19.31], [7.812, 1.804, 23.868], [6.321, 1.95, 19.667], [9.563, 9.717, 22.759], [7.458, 10.495, 14.776], [9.57, 5.911, 24.29], [4.322, 3.054, 22.28], [9.231, 7.154, 19.891], [4.319, 5.58, 22.476], [9.762, 0.479, 18.416], [5.385, 2.903, 15.439], [3.95, 3.77, 18.325], [7.137, 8.551, 16.994], [9.555, 3.101, 24.244], [7.81, 3.051, 22.283], [2.566, 9.722, 22.753], [9.336, 1.917, 19.918], [0.814, 5.579, 22.476], [4.539, 8.196, 20.13], [3.473, 5.065, 16.316], [0.712, 2.955, 20.102], [1.17, 1.164, 19.305], [9.611, 9.575, 20.705], [6.352, 7.328, 19.507], [2.578, 5.428, 18.172], [3.92, 6.703, 18.898], [0.812, 8.304, 22.276], [7.82, 7.058, 23.868], [9.762, 5.524, 18.835], [7.821, 8.302, 22.278], [5.241, 3.171, 13.624], [7.951, 7.159, 14.677], [8.31, 2.973, 16.878], [10.29, 2.185, 14.355], [10.399, 8.073, 15.314], [2.405, 2.281, 16.308], [3.671, 9.653, 16.033], [6.032, 9.574, 20.701], [3.197, 6.573, 15.338], [10.825, 9.179, 18.46], [8.203, 3.991, 15.345], [7.88, 10.197, 18.868], [2.628, 10.583, 18.96], [10.93, 4.63, 15.161], [10.707, 6.329, 15.755], [6.022, 4.25, 20.673], [7.77, 5.753, 15.745], [6.177, 1.127, 15.286], [7.075, 1.623, 17.057], [3.191, 6.488, 13.589], [0.744, 2.683, 15.8], [5.21, 1.225, 13.455], [9.584, 3.793, 14.01], [3.802, 9.664, 12.891], [9.972, 2.214, 17.221], [1.793, 6.798, 16.665], [2.382, 9.838, 17.318], [0.837, 9.206, 16.444], [9.309, 6.105, 16.996], [3.892, 3.273, 16.442]]}, "run_times": ["melt and quench of 2 cells with the learned potential PET-MAD, 64 runs (174 atoms): 2,351 to 6,699 s each on 4 vCPUs (AMD EPYC, Intel Xeon).", "r²SCAN relaxation, 128 runs (174 atoms): 99 to 1,350 s each on 16 vCPUs (AMD EPYC, Intel Xeon).", "HSE06 single point, 4 runs (174 atoms): 418 to 975 s each on 16 vCPUs (AMD EPYC, Intel Xeon)."]}